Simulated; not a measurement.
{"fragment": "SiHCH3", "formula": "SiCH4", "face": "NiSi(010)", "about": "Part of a network of reactions for the thermal atomic layer deposition of NiSi on itself. The slab was cut from the crystal at rev-vdW-DF2's lattice (a = 5.156, b = 3.364, c = 5.600 Å), and is 6.7 Å thick, with its lowest 40% of atoms held and Ni and Si outermost. In rev-vdW-DF2 its surface energy is 16% above that of the lowest face that was tried, (111), at chemical potentials midway between those of the film's equilibria with its two neighbouring solids. In rev-vdW-DF2's tests of this slab with Cl, CO and an adatom, a finer k-mesh than the energies' moved an energy of adsorption by up to 0.01 eV (0.9%), a wider cell (where the site was the same) by 0.05 eV (3.9%), and more held layers by 0.03 eV (2.3%), where the percentages are of those energies' mean size. Large adsorbates in the wide cell also shift the top atoms sideways, by up to 0.5 Å, which those tests don't cover. ", "method": "Plane-wave PAW DFT. rev-vdW-DF2 made the structures and vibrations, from starts that learned potentials proposed, and r²SCAN+rVV10, optB88-vdW and RPBE are single points on those structures. optB88-vdW is close kin to rev-vdW-DF2, so their agreement shows little, and RPBE has no dispersion, so it binds large fragments too weakly. A star marks what is adsorbed. Each fragment is alone in its cell on a clean face, where a film that grows is crowded and rough. Energies are electronic, with no zero-point energy unless they say so. The slab is Ni40Si40, with its lowest 32 atoms held, in a cell of 1.16 nm² by 22.5 Å, with a dipole correction. Its k-mesh is 2×2 shifted for structures and 3×3 shifted for energies, which are extrapolated from a Gaussian smearing of 0.2 eV. Each energy had a search for lower electronic states. rev-vdW-DF2's also tested for a magnet, and the other methods have spin only where it found one. Free molecules and solids were relaxed in rev-vdW-DF2 too, in cells and meshes of their own, and each method has one cutoff for them and the slab. Atoms count as bonded within 1.22 times the sum of their covalent radii plus 0.1 Å, and hollows of different stacking aren't told apart. Wavenumbers are with the slab held still, so by the reduced mass the stretch of a bond to one of its atoms is too low, by up to about half where that atom is much the lighter.", "search": "The learned potential PET-MAD relaxed 40 starts, which were made by docking it at random sites. It then tried 16 changes to the lowest. Another learned potential relaxed 96 more starts. DFT relaxed 5 of the proposed structures.", "known_errors": ["Against 9 binding energies of H, O and small molecules on Ru, Rh and Ir, derived from measurements, the mean absolute error was 0.33 eV (29% of the mean size) in rev-vdW-DF2, 0.49 (43%) in r²SCAN+rVV10, 0.33 (29%) in optB88-vdW and 0.29 (25%) in RPBE. In rev-vdW-DF2, all of them were too strong. RPBE's error is mostly that of NH₃ and two alkanes, which it binds too weakly or not at all. In rev-vdW-DF2, 7 differences between them of over 0.2 eV (0.61 on average) were 25% off, and 100% had the right sign. So rev-vdW-DF2 missed our pass mark (0.2 eV and 25%, with differences under 50% off and 85% right in sign). Trends between faces are barely tested. No measured case had a halogen, a precursor or a large ligand, or was on Mo or a compound.", "A random 75 early fragments were searched again, about three times as hard and from another seed. In rev-vdW-DF2 that found a state over 0.1 eV lower (3% of a mean formation energy) in 6 of them, by at most 0.8 eV. The larger ones among them had had about 50 to 65 starts on PET-MAD, where later ones have 112."], "first_starts_that_became_something_else_on_PET-MAD": {"SiCH3* + H*": 3}, "formation_energy_eV": {"reaction": "CH4(g) + SiH4(g) → SiHCH3* + 2 H2(g)", "rev-vdW-DF2": -1.02, "r²SCAN+rVV10": -1.24, "optB88-vdW": -0.92, "RPBE": -0.45, "range": "0.79 eV, 87% of their mean size (0.32 eV without RPBE)", "signs": "agree"}, "in_rev-vdW-DF2": {"bonded": "Si to 1 Ni and 2 Si; H to 1 Ni", "bonds_to_the_slab_Å": {"Si5–Si(s)": [2.31, 2.34], "Si5–Ni(s)": [2.53], "H6–Ni(s)": [1.68]}, "own_bonds_Å": {"C1–H2": 1.1, "C1–H3": 1.1, "C1–H4": 1.1, "C1–Si5": 1.88, "Si5–H6": 1.61}, "bader_charge_e": 0.08, "bader_charges_e": {"C1": -0.71, "H2": 0.03, "H3": 0.03, "H4": 0.03, "Si5": 1.26, "H6": -0.56}, "work_function_eV": {"clean": 5.01, "with_it": 4.56}, "d_band_centre_of_the_bonded_atoms_when_clean_eV": -1.77, "largest_move_of_a_slab_atom_Å": 0.16, "wavenumbers_cm-1": "86 104 124 177 261 310 511 687 745 757 1218 1264 1398 1401 1495 2945 3029 3032", "poses_and_their_eV_above_it_on_the_structures_mesh": [["Si to 1 Ni and 2 Si; H to 1 Ni", 0.0], ["Si to 2 Ni and 2 Si; H to 1 Ni", 0.28], ["Si to 2 Ni and 2 Si; H to 1 Ni", 0.3], ["Si to 2 Si", 0.34]], "structure_Å": "C1 0.00 0.00 3.40; H2 -0.85 -0.58 3.79; H3 0.93 -0.55 3.61; H4 0.04 0.97 3.91; Si5 -0.19 0.23 1.54; H6 -1.53 1.12 1.41; Si(s) 1.32 1.26 0.08; Si(s) -0.74 -1.43 0.04; Ni(s) -2.23 0.41 0.06"}, "doubts": ["Some of these results are doubtful; see the notes after them."], "notes_on_the_results": {"doubts": ["In DFT 1 of its 5 starts didn't stay whole, and the lowest of those became SiCH3* + H*, so this minimum may be a high and short-lived one, whose energy is no guide to how strongly the face binds it."]}, "run_times": ["a search for a fragment's poses with the learned potential PET-MAD (86 atoms): 165 s on 16 vCPUs (AMD EPYC).", "relaxations with a learned potential, and not DFT (86 atoms): 13 s on one shared H100.", "rev-vdW-DF2 relaxation of a slab, 6 runs (80 to 86 atoms): 40 to 155 s each on 16 vCPUs (AMD EPYC, Intel Xeon).", "rev-vdW-DF2 single point on a slab, with a search for lower electronic states, 3 runs (80 to 86 atoms): 25 to 332 s each on 16 vCPUs (AMD EPYC, Intel Xeon).", "r²SCAN+rVV10 single point on a slab, with a search for lower electronic states, 2 runs (80 to 86 atoms): 169 to 243 s each on 16 vCPUs (AMD EPYC, Intel Xeon).", "optB88-vdW single point on a slab, with a search for lower electronic states, 2 runs (80 to 86 atoms): 48 to 143 s each on 16 vCPUs (Intel Xeon).", "RPBE single point on a slab, with a search for lower electronic states, 2 runs (80 to 86 atoms): 28 to 53 s each on 16 vCPUs (AMD EPYC, Intel Xeon).", "rev-vdW-DF2 force constants of an adsorbate by finite differences in the DFT code (86 atoms): 475 s on 16 vCPUs (AMD EPYC)."]}